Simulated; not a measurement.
{"formula": "Sc4AsSe3", "space_group": "Cmmm", "property": "optical response and colour of a metal", "method": {"name": "r²SCAN", "program": "dft", "known_error": "In our tests on 21 metals, its reflectance near 633 nm missed the measured one by 4 percentage points in the median, but by 19 to 28 in copper, TiN and AuAl₂, and in an earlier test by 38 in VN."}, "notes": ["The spectrum is that of independent particles, without local fields or spin–orbit coupling. The free electrons' damping isn't calculated, but taken as 0.1 eV. The transitions between bands are smeared by 0.1 eV, and their lifetimes, which would smooth peaks and dips, are left out.", "A reflectance is a flat surface's at normal incidence, and the colour is that of its mirror reflection in daylight. They and ε are means over polarisations. The film is free-standing and has that mean ε, and the sunlight is AM1.5G. The sphere is far smaller than the wavelength, and a value for a range is a mean over photon energy. The dip is the lowest clear local minimum from 390 to 750 nm, and its place is only rough.", "The lowest plasmon is taken as the first energy at which ε₁ rises through zero with an ε₂ under 2, or under 5 if that zero is sharp. The strongest peak of energy loss can lie far higher. Over 8 eV ε₁ often grazes zero, so the plasmon can be many eV wide, and another zero could have counted. Its energy hasn't been tested against measurement."], "caution": "The crystal's structure or ground state is in some doubt; see the notes after the results.", "structure": {"cell": {"a": 7.752, "b": 10.948, "c": 3.861}, "sites": [["Sc", "4g", 0.2632, 0, 0], ["Sc", "4j", 0, 0.2581, 0.5], ["As", "2c", 0.5, 0, 0.5], ["Se", "2d", 0, 0, 0.5], ["Se", "4e", 0.25, 0.25, 0]], "relaxed_in": "r²SCAN", "starting_structure": "a calculated one from the Alexandria database"}, "values": {"unscreened_plasma_energy_of_free_electrons_eV": 4.24, "least_unscreened_plasma_energy_over_polarisations_eV": 3.93, "polarisation_of_plasmon_and_onset": "along c", "lowest_plasmon_eV": 18.45, "interband_onset_eV": null, "reflectance_percent": {"450 nm": 22, "550 nm": 14, "633 nm": 19, "650 nm": 24}, "permittivity_at_633_nm": {"ε1": 0.41, "ε2": 2.6}, "dip_in_reflectance": {"wavelength_nm": 570, "reflectance_percent": 13}, "interband_ε2": {"0.5 eV": 48, "0.75 eV": 16, "1 eV": 6.0, "1.25 eV": 3.8, "1.5 eV": 2.8, "2 eV": 2.3, "3 eV": 4.8, "5 eV": 9.4}, "colour_CIELAB": {"L*": 46, "a*": 9, "b*": -13, "C*": 16}, "sunlight_absorbed_by_an_opaque_piece_percent": 50, "daylight_through_a_10_nm_film_percent": 75, "width_of_hyperbolic_range_eV": 0.0, "absorption_of_a_small_sphere_in_water_um2_per_um3": {"400 to 700 nm": 16, "700 to 1350 nm": 23}, "mean_interband_ε2_from_800_to_2500_nm": 13}, "ground_state": {"method": "r²SCAN", "program": "dft", "energy_above_hull_meV_per_atom": 9, "magnetic_order": "none"}, "notes_on_the_results": {"notes": ["The free electrons' plasma energy is 4.24 eV (3.9 along a, 4.2 along b and 4.5 along c). The plasmon is given for light polarised along c, where the crystal conducts best. That polarisation's ε₁ first rises through zero at 1.91 eV, but with an ε₂ of 2.4 that is too damped to count as a plasmon. With such a loss a zero counts only if its width is under a fifth of its energy, and this one's width is 0.50 eV. The lowest zero that is sharp, or has little loss, is the plasmon at 18.45 eV.", "Up to 8 eV, the mean ε₂ of the transitions between bands has a local peak of 9.5 at 4.9 eV. For light polarised along c, the ε₂ of the transitions between bands is already over 1 at 0.3 eV, the lowest energy that is looked at, so no onset is given. A clear window, in which it stays under 1 just above the plasmon, is looked for only where the plasmon lies under 5 eV.", "At 633 nm, depending on the polarisation, it reflects 18% along a, 21% along b and 18% along c, a contrast of 4 points by the unrounded values.", "Between 0.5 and 5 eV, a small sphere of it in water absorbs with its most prominent peak at 1.63 eV, where its cross-section for each volume is 58 μm² per μm³ and ε is −3.3 + 2.5i for the polarisation that absorbs most. The sphere's plasmon needs ε₁ near −3.5 and a small ε₂.", "From 5.65 eV to 6.29 eV, ε₁ is negative for one polarisation and positive for another. But to count as hyperbolic it has to be larger in size than ε₂ in both, and no such range is 0.05 eV wide. Within that stretch it comes nearest at 5.95 eV, where ε is 0.66 + 7.7i along a, −0.65 + 7.3i along b and −0.29 + 6.9i along c.", "The remaining notes are on the crystal's structure and ground state.", "Learned potentials relaxed some other structures of this formula and put them higher, and DFT didn't calculate them, so one may still be lower."]}, "run_times": {"this_property": ["r²SCAN single point with independent-particle optics (8 atoms, 384 k-points, 68 empty bands): 39 min on 4 vCPUs (AMD EPYC)."]}}